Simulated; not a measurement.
{"formula": "Mn5Ge2", "space_group": "Ibam", "property": "orbital make-up of the electronic states", "method": {"name": "r²SCAN, with Löwdin's projections of the states", "program": "our DFT code", "known_error": "In our tests on 61 crystals, our DFT code and VASP agreed within 0.05 eV on a centre and 1 point on a share nine times in ten, but another choice of orbitals often changes a share by 10 to 60% of itself, and typically moves a centre by 0.1 eV, or by 0.3 for an early metal's d and 0.7 for a metal's p."}, "notes": ["Our DFT code projects the states on free atoms' orbitals, made orthogonal by Löwdin's method, and our own script averages over energy, so counts and shares are approximate.", "A shell's centre is the mean energy of the middle 80% of its filled states, over all its element's atoms, and its marks are the means around their 10% and 90% points. Its count includes its share of the bonds, so a formally empty shell has one too.", "Energies are from the Fermi level, and states are counted down to −12 eV, or −17 for Ge 4s and Ge 4p. A shell may have gaps between its marks, so its centre is a mean and needn't be a level. Weight in a distant band can pull a mark far out, and the centre too.", "Densities of states are of both spins, and are converged to about 5%, except beside narrow peaks and in dips. Those at the Fermi level are averaged over about 0.1 eV, so beside a steep edge they take in its tail.", "The rest of the states lies in shells that aren't named, such as most elements' outer s, or in no orbital, as between the atoms. Most metals' empty p shells aren't projected on, so their neighbours' counts and shares take in part of that weight.", "The remaining notes are on the crystal's structure and ground state.", "r²SCAN can give a metal moments that are too large, or that the real one lacks, and can choose the wrong order.", "r²SCAN's large moments on Mn made several metals' volumes over 5% too large in our tests."], "caution": "The crystal's structure or ground state is in some doubt; see the notes after the results.", "structure": {"cell": {"a": 6.264, "b": 12.098, "c": 5.38}, "sites": [["Mn", "4a", 0, 0, 0.25], ["Mn", "8g", 0, 0.2313, 0.25], ["Mn", "8j", 0.1833, 0.4038, 0], ["Ge", "8j", 0.2243, 0.6186, 0]], "relaxed_in": "r²SCAN", "starting_structure": "a calculated one from the Materials Project"}, "values": {"filled_shells": {"Mn 3d": {"electrons_per_atom": 5.7, "centre_eV": -3.02, "lower_mark_eV": -4.6, "upper_mark_eV": -0.9}, "Ge 4s": {"electrons_per_atom": 1.5, "centre_eV": -9.57, "lower_mark_eV": -10.8, "upper_mark_eV": -4.6}, "Ge 4p": {"electrons_per_atom": 3.6, "centre_eV": -3.67, "lower_mark_eV": -6.0, "upper_mark_eV": -0.9}}, "states_at_the_fermi_level_per_eV_per_atom": 0.62, "mean_states_per_eV_per_atom_in_ranges_from_the_fermi_level": {"−1.5 to 0 eV": 0.61, "−0.3 to 0 eV": 0.69, "0 to 0.3 eV": 0.55, "0 to 1.5 eV": 0.75}, "shares_at_the_fermi_level_percent": {"Mn 3d": 78, "Ge 4p": 13, "the rest": 9}, "states_at_the_fermi_level_per_eV_per_atom_of_its_element": {"Mn 3d": 0.68, "Ge 4s": 0.009, "Ge 4p": 0.28}}, "ground_state": {"method": "r²SCAN", "program": "our DFT code", "energy_above_hull_meV_per_atom": 0, "magnetic_order": "ferrimagnetic"}, "notes_on_the_results": {"notes": ["Within 1.5 eV of the Fermi level the density of states, per eV and atom and averaged over about 0.1 eV, is highest (1.28) at the upper end of that range. Within 1.5 eV of the Fermi level it is lowest (0.52) at +0.75 eV.", "The remaining notes are on the crystal's structure and ground state.", "Learned potentials relaxed some other structures of this formula and put them higher, and DFT didn't calculate them, so one may still be lower."]}, "run_times": {"this_property": ["Our DFT code, r²SCAN single point with density of states (14 atoms, 7×7×7 k-mesh, 14×14×14 k-mesh for the density of states, spin-polarised): 2.3 min on 16 vCPUs (AMD EPYC)."]}}